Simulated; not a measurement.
{"formula": "SrRhCd2", "space_group": "Cmcm", "property": "Bader charges", "method": {"name": "r²SCAN, with Bader's analysis of the density", "program": "our DFT code", "known_error": "In our tests on over 100 crystals, our DFT code's and VASP's mean charges of an element differed by 0.01 e in the median, and by about 0.3 e at most, in perchlorates, where our DFT code's match a calculation with all the electrons."}, "notes": ["A Bader charge is not an oxidation state: in a salt it's usually smaller, and in an alloy it also counts how the atoms share the space.", "Our own script averages the atoms' charges, and gives any maximum of the density on a bond between two like atoms of a non-metal or metalloid to those atoms.", "Electrons between the atoms, as in an electride, count as an atom's unless the density has a maximum there."], "caution": "The crystal's structure or ground state is in some doubt; see the notes after the results.", "structure": {"cell": {"a": 4.426, "b": 10.741, "c": 7.961}, "sites": [["Sr", "4c", 0, 0.0595, 0.25], ["Rh", "4c", 0, 0.7769, 0.25], ["Cd", "8f", 0, 0.3447, 0.0578]], "relaxed_in": "r²SCAN", "starting_structure": "a calculated one, made by putting other elements into a structure from the Materials Project or the Crystallography Open Database and relaxing it with the learned potential PET-OMat"}, "values": {"mean_charges_e": {"Sr": 1.34, "Rh": -1.01, "Cd": -0.16}, "mean_basin_volumes_Å3": {"Sr": 19.8, "Rh": 24.6, "Cd": 25.1}}, "ground_state": {"method": "r²SCAN", "program": "our DFT code", "energy_above_hull_meV_per_atom": 23, "magnetic_order": "none"}, "notes_on_the_results": {"notes": ["The remaining notes are on the crystal's structure and ground state.", "The crystal lies 23 meV per atom above another structure of this formula, one built by analogy with a form of CaPdCd₂, in space group Pnma."]}, "run_times": {"this_property": ["Our DFT code, r²SCAN single point with Bader charges (8 atoms, 540 k-points): 55 s on 4 vCPUs (Intel Xeon)."]}}